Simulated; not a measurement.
{"formula": "RhPt6Sn", "space_group": "P4/mmm", "property": "plasma frequency and Fermi velocity", "method": {"name": "r²SCAN", "program": "The DFT code and BoltzTraP2 26.3.1", "known_error": "In our tests on 28 metals, its plasma frequencies missed the measured ones by 13% in the median and were mostly too high, most of all in the magnets Fe and FeSn, at 1.7 and 2.6 times the measured."}, "notes": ["BoltzTraP2 interpolated the bands from 10008 irreducible k-points. The sums over the Fermi surface are at 300 K, without spin–orbit coupling. The plasma frequency is Drude's, unscreened. All electrons are taken to have one mean free path λ, which isn't calculated. Correlations that make electrons heavier are left out.", "These are the figures of the magnetic order that is given, and can change much with that order.", "The remaining notes are on the crystal's structure and ground state.", "The magnetic orders were compared without spin–orbit coupling, which is strong on Rh, and can change which is lowest.", "r²SCAN can give a metal moments that are too large, or that the real one lacks, and can choose the wrong order."], "structure": {"cell": {"a": 3.974, "c": 7.939}, "sites": [["Rh", "1a", 0, 0, 0], ["Pt", "1c", 0.5, 0.5, 0], ["Pt", "1d", 0.5, 0.5, 0.5], ["Pt", "4i", 0, 0.5, 0.2436], ["Sn", "1b", 0, 0, 0.5]], "relaxed_in": "r²SCAN", "starting_structure": "a calculated one from the Alexandria database"}, "values": {"plasma_frequency_eV": 3.62, "rms_fermi_velocity_1e5_m_per_s": 2.96, "resistivity_times_mean_free_path_1e-16_ohm_m2": 12.9, "lowest_plasma_frequency_eV": 2.81, "highest_plasma_frequency_eV": 3.96, "resistivity_times_mean_free_path_along_best_axis_1e-16_ohm_m2": 11.1, "resistivity_times_mean_free_path_along_worst_axis_1e-16_ohm_m2": 18.8}, "ground_state": {"method": "r²SCAN", "program": "dft", "energy_above_hull_meV_per_atom": 51, "magnetic_order": "antiferromagnetic"}, "notes_on_the_results": {"notes": ["The plasma frequency is 3.96 eV in the ab plane and 2.81 along c, with a root mean square of 3.62. On their own k-mesh, these sums have 0.90 states per eV and atom at the Fermi level.", "The resistivity times λ is 11.1 × 10⁻¹⁶ Ω m² in the ab plane and 18.8 along c, with a harmonic mean of 12.9."]}, "run_times": {"this_property": ["r²SCAN single point with band energies, 59 runs (16 atoms, 392 k-points, spin-polarised): from 44 s (bands at 44 k-points) to 1.8 min (bands at 320 k-points) on 16 vCPUs (AMD EPYC), summing to 79 min.", "BoltzTraP2, band interpolation and Boltzmann transport, 5 runs (16 atoms, 30 bands): from 7 s (44 irreducible k-points) to 25 s (1,356 irreducible k-points) on 4 vCPUs (AMD EPYC), summing to 59 s.", "BoltzTraP2, band interpolation and Boltzmann transport, 2 runs (16 atoms, 30 bands): 96 s (3,750 irreducible k-points) and 9.8 min (10,008 irreducible k-points) on 32 vCPUs.", "Together these used 27 vCPU-hours."]}}